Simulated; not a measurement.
{"formula": "Sr2PdPtZn", "space_group": "Imm2", "property": "Bader charges", "method": {"name": "r²SCAN, with Bader's analysis of the density", "program": "our DFT code", "known_error": "In our tests on over 100 crystals, our DFT code's and VASP's mean charges of an element differed by 0.01 e in the median, and by about 0.3 e at most, in perchlorates, where our DFT code's match a calculation with all the electrons."}, "notes": ["A Bader charge is not an oxidation state: in a salt it's usually smaller, and in an alloy it also counts how the atoms share the space.", "Our own script averages the atoms' charges, and gives any maximum of the density on a bond between two like atoms of a non-metal or metalloid to those atoms.", "Electrons between the atoms, as in an electride, count as an atom's unless the density has a maximum there.", "The values leave out spin–orbit coupling."], "structure": {"cell": {"a": 4.356, "b": 9.319, "c": 5.831}, "sites": [["Sr", "4d", 0, 0.3051, 0], ["Pd", "2a", 0, 0, 0.2483], ["Pt", "2a", 0, 0, 0.7506], ["Zn", "2b", 0, 0.5, 0.4936]], "relaxed_in": "r²SCAN", "starting_structure": "a calculated one from the Open Quantum Materials Database"}, "values": {"mean_charges_e": {"Sr": 1.31, "Pd": -1.04, "Pt": -1.5, "Zn": -0.07}, "mean_basin_volumes_Å3": {"Sr": 19.8, "Pd": 27.2, "Pt": 30.9, "Zn": 20.7}}, "ground_state": {"method": "r²SCAN", "program": "our DFT code", "energy_above_hull_meV_per_atom": 0, "magnetic_order": "none"}, "run_times": {"this_property": ["Our DFT code, r²SCAN single point with Bader charges (5 atoms, 784 k-points): 34 s on 4 vCPUs (AMD EPYC)."]}}